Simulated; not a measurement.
{"step": "SiClOCH(CH2N(CH3)2)(CH3)* → dmap* + SiCl*", "abbreviations": {"dmap": "1-dimethylamino-2-propoxide, C5H12NO"}, "face": "NiSi₂(111)", "about": "Part of a network of reactions for the thermal atomic layer deposition of NiSi2 on itself. The slab was cut from the crystal at rev-vdW-DF2's lattice (a = 5.437 Å), and is 10.9 Å thick, with its lowest 50% of atoms held and Si outermost. In rev-vdW-DF2 it had the lowest surface energy of 18 endings of 9 low-index faces that aren't polar, each in its smallest cell, at chemical potentials midway between those of the film's equilibria with its two neighbouring solids. In rev-vdW-DF2's tests of this slab with Cl, CO and an adatom, a finer k-mesh than the energies' moved an energy of adsorption by up to 0.02 eV (2.5%), a wider cell (where the site was the same) by 0.009 eV (1.1%), and more held layers by 0.01 eV (1.2%), where the percentages are of those energies' mean size.", "method": "Plane-wave PAW DFT in our DFT code. rev-vdW-DF2 made the structures and vibrations, from starts that learned potentials proposed, and r²SCAN+rVV10, optB88-vdW and RPBE are single points on those structures. optB88-vdW is close kin to rev-vdW-DF2, so their agreement shows little, and RPBE has no dispersion, so it binds large fragments too weakly. A star marks what is adsorbed. Each fragment is alone in its cell on a clean face, where a film that grows is crowded and rough. Energies are electronic, with no zero-point energy unless they say so. The slab is Ni36Si72, with its lowest 54 atoms held, in a cell of 1.15 nm² by 30 Å, with a dipole correction. Its k-mesh is 2×2 shifted for structures and 3×3 shifted for energies, which are extrapolated from a Gaussian smearing of 0.2 eV. Each energy had a search for lower electronic states. rev-vdW-DF2's also tested for a magnet, and the other methods have spin only where it found one. Wavenumbers are with the slab held still, so by the reduced mass the stretch of a bond to one of its atoms is too low, by up to about half where that atom is much the lighter. Reactants and products are each at their lowest found, and apart, from runs that aren't among those timed here. Atoms count as bonded within 1.22 times the sum of their covalent radii plus 0.1 Å, and hollows of different stacking aren't told apart.", "search": "The learned potential PET-MAD began 18 scans and 40 guesses with the bonds half made, and refined the lowest, which it also tried at 24 other places. Another learned potential climbed from 32 copies of the lowest tops. DFT tried 2 of the lowest paths, and a lower one may exist. Moves between sites and conformers are taken to be faster than the step. One calculator jumped between all these structures, which is the likely cause of any warning on its trajectory's energy.", "known_errors": ["Against 15 barriers of small molecules on Ru, Rh, Ir and NiAl, derived from measurements (three are those of functionals that match molecular beams, one of them RPBE), the mean absolute error was 0.41 eV (46% of the mean size) in rev-vdW-DF2, 0.50 (55%) in r²SCAN+rVV10, 0.35 (39%) in optB88-vdW and 0.16 (18%) in RPBE. On average rev-vdW-DF2 put the 7 from the gas 0.56 eV (77%) too low, the 5 splittings on the surface 0.29 eV (31%) too low and the 3 recombinations 0.28 eV (22%) too high. In rev-vdW-DF2, 29 differences between them of over 0.2 eV (0.87 on average) were 58% off, and 86% had the right sign. So rev-vdW-DF2 missed our pass mark (0.2 eV and 25%, with differences under 50% off and 85% right in sign). RPBE met it. Trends between faces are barely tested. No measured case had a halogen, a precursor or a large ligand, or was on Mo or a silicide.", "A random 162 steps were searched again on PET-MAD alone, about three times as hard and from another seed. In rev-vdW-DF2 its top was over 0.1 eV lower (about 14% of a typical barrier) in 24, and that much higher in 11. Only 10 of the lower ones were converged saddles that lead to the products, and those were at most 0.5 eV lower.", "As a test of the program alone, VASP made r²SCAN+rVV10 single points on the same structures for 1099 steps of smaller fragments without spin. Its barriers differed from our DFT code's by a mean 0.004 eV (0.6% of their mean size), and by at most 0.03."], "outcome": "The top is a saddle that was converged on DFT's forces, with a negative curvature along its mode. DFT relaxations from its two sides gave the structures before and after it. Those could stop at 0.05 eV/Å, so either may be a shelf and no true minimum.", "top_above_the_reactants_eV": {"rev-vdW-DF2": 0.19, "r²SCAN+rVV10": 0.2, "optB88-vdW": 0.18, "RPBE": 0.15, "range": "0.05 eV, 28% of their mean size (0.02 eV without RPBE)"}, "reaction_energy_eV": {"rev-vdW-DF2": -0.21, "r²SCAN+rVV10": -0.21, "optB88-vdW": -0.23, "RPBE": -0.41, "range": "0.20 eV, 75% of their mean size (0.02 eV without RPBE)", "signs": "agree"}, "rates": {"about": "By transition-state theory, at kT/h over the highest in free energy of the top and the two sides, with no tunnelling, diffusion or count of equivalent paths. Where two fragments meet, a constant is per site, and is to be multiplied by both coverages. The adsorbate's atoms vibrate harmonically on a rigid slab, with imaginary modes and those under 50 cm⁻¹ raised to that, which understates the entropy of what is loosely bound.", "°C": [200, 300, 400], "forward": {"rev-vdW-DF2_zero_point_change_to_the_top_eV": -0.01, "rev-vdW-DF2_prefactor_over_the_top_at_300_°C_per_s": "6.8e+12", "log10_rate_constant_per_s": {"rev-vdW-DF2": [10.9, 11.3, 11.5], "r²SCAN+rVV10": [10.8, 11.2, 11.4], "optB88-vdW": [11.1, 11.4, 11.6], "RPBE": [11.4, 11.7, 11.9], "range": [0.6, 0.5, 0.5], "range_without_RPBE": [0.3, 0.2, 0.2]}}, "backward": {"rev-vdW-DF2_zero_point_change_to_the_top_eV": -0.01, "rev-vdW-DF2_prefactor_over_the_top_at_300_°C_per_s": "1.5e+12", "log10_rate_constant_per_s": {"rev-vdW-DF2": [7.9, 8.7, 9.2], "r²SCAN+rVV10": [7.8, 8.6, 9.1], "optB88-vdW": [7.9, 8.6, 9.2], "RPBE": [6.3, 7.3, 8.1], "range": [1.6, 1.4, 1.1], "range_without_RPBE": [0.1, 0.1, 0.1]}}}, "in_rev-vdW-DF2": {"apart": {"SiClOCH(CH2N(CH3)2)(CH3)*": "N to 1 Si; O to 1 Si; Si to 1 Ni and 2 Si", "dmap*": "O to 1 Si; N to 1 Si", "SiCl*": "Si to 1 Ni and 2 Si"}, "along_the_path": {"before": {"eV_against_the_top_on_the_structures_mesh": -0.2, "parting_O19–Si20_Å": 1.84, "bonded": "N to 1 Si; O to 1 Si; Si to 1 Ni and 2 Si"}, "top": {"eV_against_the_top_on_the_structures_mesh": 0.0, "parting_O19–Si20_Å": 2.43, "bonded": "N to 1 Si; O to 1 Si; Si to 1 Ni and 2 Si"}, "after": {"eV_against_the_top_on_the_structures_mesh": -0.31, "parting_O19–Si20_Å": 3.71, "bonded": "N to 1 Si; O to 1 Si; Si to 1 Ni and 2 Si"}}, "at_the_top": {"bonds_to_the_slab_Å": {"N10–Si(s)": [2.13], "O19–Si(s)": [1.73], "Si20–Si(s)": [2.35, 2.36], "Si20–Ni(s)": [2.42]}, "own_bonds_Å": {"C1–C5": 1.52, "C5–C7": 1.54, "C7–N10": 1.5, "N10–C11": 1.49, "N10–C15": 1.49, "C5–O19": 1.46, "Si20–Cl21": 2.12}, "bader_charge_e": -0.8, "bader_charges_e": {"C1": 0.03, "C5": 0.44, "C7": 0.27, "N10": -1.08, "C11": 0.27, "C15": 0.27, "O19": -1.31, "Si20": 0.73, "Cl21": -0.73}, "work_function_eV": {"clean": 4.74, "with_it": 3.78}, "d_band_centre_of_the_bonded_atoms_when_clean_eV": -2.67, "largest_move_of_a_slab_atom_Å": 0.19, "wavenumbers_cm-1": "128i 59 75 79 99 116 125 133 157 173 214 227 252 261 290 308 324 330 410 435 460 481 491 617 803 840 895 902 966 994 1029 1073 1086 1113 1139 1165 1209 1269 1296 1334 1357 1368 1387 1405 1416 1424 1431 1433 1443 1449 1454 2898 2920 2927 2931 2947 2977 3002 3008 3016 3031 3035 3037", "structure_Å": "C1 0.00 0.00 3.74; H2 0.04 -1.06 3.45; H3 0.88 0.22 4.36; H4 -0.90 0.17 4.34; C5 0.01 0.87 2.50; H6 0.93 0.67 1.93; C7 -0.07 2.38 2.79; H8 -0.06 2.55 3.88; H9 -1.00 2.80 2.40; N10 1.05 3.22 2.23; C11 0.84 4.61 2.70; H12 -0.15 4.96 2.39; H13 0.93 4.64 3.80; H14 1.61 5.26 2.25; C15 2.37 2.75 2.71; H16 2.61 1.76 2.29; H17 3.14 3.46 2.39; H18 2.36 2.69 3.81; O19 -1.09 0.49 1.63; Si20 -3.32 1.41 1.42; Cl21 -3.34 1.30 3.54; Si(s) 1.06 3.30 0.10; Si(s) -0.83 0.06 -0.03; Ni(s) -2.71 1.07 -0.90; Si(s) -2.82 3.31 0.11; Si(s) -4.69 0.04 0.10"}}, "run_times": ["a search for a fragment's poses with the learned potential PET-MAD (129 atoms): 1,541 s on 16 vCPUs (Intel Xeon).", "a search for a step's saddles with the learned potential PET-MAD (129 atoms): 1,062 s on 16 vCPUs (AMD EPYC).", "rev-vdW-DF2 search for a saddle and its ends in our DFT code, with the learned potential PET-MAD choosing the steps (129 atoms): 988 s on 16 vCPUs (Intel Xeon).", "rev-vdW-DF2 relaxation of a slab in our DFT code (108 atoms): 33 s on 16 vCPUs (AMD EPYC).", "rev-vdW-DF2 single point on a slab in our DFT code, with a search for lower electronic states, 3 runs (108 to 129 atoms): 26 to 393 s each on 16 vCPUs (AMD EPYC).", "r²SCAN+rVV10 single point on a slab in our DFT code, with a search for lower electronic states, 2 runs (108 to 129 atoms): 154 to 332 s each on 16 vCPUs (AMD EPYC, Intel Xeon).", "optB88-vdW single point on a slab in our DFT code, with a search for lower electronic states, 2 runs (108 to 129 atoms): 47 to 75 s each on 16 vCPUs (AMD EPYC).", "RPBE single point on a slab in our DFT code, with a search for lower electronic states, 2 runs (108 to 129 atoms): 34 to 72 s each on 16 vCPUs (AMD EPYC).", "searches for saddles and their ends with a learned potential, and not DFT (129 atoms): 27 s on one shared H100.", "rev-vdW-DF2 force constants of an adsorbate by finite differences in our DFT code, 4 runs (129 atoms): 1,716 to 2,565 s each on 16 vCPUs (Intel Xeon)."]}